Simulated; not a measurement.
{"formula": "NaLiIn2Cl4", "space_group": "P1", "property": "band gap", "method": {"name": "HSE06, without phonons or spin–orbit coupling, but for the values that name the coupling", "program": "dft", "known_error": "In our tests on 31 oxides and halides of Zn, Cd, Ga, In, Ge, Sn or Sb, HSE06's gap was nearly always narrower than the measured one, by 0.55 eV on average."}, "notes": ["Coordinates of k are in the reciprocal axes of the conventional cell."], "structure": {"cell": {"a": 6.224, "b": 6.687, "c": 6.322, "alpha": 61.79, "beta": 82.06, "gamma": 63.04}, "sites": [["Na", "1a", 0, 0, 0], ["Li", "1a", 0.2103, 0.495, 0.74], ["In", "1a", 0.575, 0.0024, 0.5102], ["In", "1a", 0.7253, 0.4959, 0.3493], ["Cl", "1a", 0.1546, 0.5313, 0.3503], ["Cl", "1a", 0.1728, 0.9011, 0.6289], ["Cl", "1a", 0.5184, 0.0673, 0.9337], ["Cl", "1a", 0.8563, 0.4676, 0.9216]], "relaxed_in": "r²SCAN+rVV10", "starting_structure": "a calculated one from the Alexandria database"}, "values": {"band_gap_eV": 1.86, "gap_type": "direct", "valence_top_at": "zone-boundary point k = (0.5, 0, −0.5)", "conduction_bottom_at": "zone-boundary point k = (0.5, 0, −0.5)", "least_direct_gap_eV": 1.86, "band_gap_with_spin_orbit_eV": 1.84}, "ground_state": {"method": "r²SCAN+rVV10", "program": "dft", "energy_above_hull_meV_per_atom": 63, "band_gap_eV": 1.55, "magnetic_order": "none"}, "notes_on_the_results": {"notes": ["The gap with spin–orbit coupling is HSE06's, less the 0.02 eV that the coupling takes from the gap in r²SCAN on this structure."]}, "run_times": {"this_property": ["HSE06 single point with band energies (8 atoms, 48 k-points, bands at 1 k-point): 14 s on 16 vCPUs (Intel Xeon).", "r²SCAN single point (8 atoms, 48 k-points): 11 s on 4 vCPUs (Intel Xeon).", "r²SCAN single point (8 atoms, 210 k-points): 8 s on 16 vCPUs (Intel Xeon).", "r²SCAN single point with band energies (8 atoms, 48 k-points, bands at 197 k-points): 6 s on 16 vCPUs (AMD EPYC).", "r²SCAN single point with band energies (8 atoms, 48 k-points, bands at 22 k-points): 14 s on 4 vCPUs (Intel Xeon).", "r²SCAN+SOC single point with band energies (8 atoms, 48 k-points, with a search for the band edges over many further k-points): 28 s on 16 vCPUs (Intel Xeon).", "Together these used 17 vCPU-minutes.", "Of these, the runs added for a study of the band edges with spin–orbit coupling (methods run: r²SCAN, r²SCAN+SOC) used 13 vCPU-minutes.", "A calculation may also rest on runs that weren't added for it."]}}